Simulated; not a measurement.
{"formula": "Ba2IrSi", "space_group": "R3m", "property": "orbital make-up of the electronic states", "method": {"name": "r²SCAN+rVV10, with Löwdin's projections of the states", "program": "our DFT code", "known_error": "In our tests on 61 crystals, our DFT code and VASP agreed within 0.05 eV on a centre and 1 point on a share nine times in ten, but another choice of orbitals often changes a share by 10 to 60% of itself, and typically moves a centre by 0.1 eV, or by 0.3 for an early metal's d and 0.7 for a metal's p."}, "notes": ["Our DFT code projects the states on free atoms' orbitals, made orthogonal by Löwdin's method, and our own script averages over energy, so counts and shares are approximate.", "A shell's centre is the mean energy of the middle 80% of its filled states, over all its element's atoms, and its marks are the means around their 10% and 90% points. Its count includes its share of the bonds, so a formally empty shell has one too.", "Energies are from the Fermi level, and states are counted down to −12 eV, or −17 for Ba 5p and Si 3p. A shell may have gaps between its marks, so its centre is a mean and needn't be a level. Weight in a distant band can pull a mark far out, and the centre too.", "Densities of states are of both spins, and are converged to about 5%, except beside narrow peaks and in dips. Those at the Fermi level are averaged over about 0.1 eV, so beside a steep edge they take in its tail.", "The rest of the states lies in shells that aren't named, such as most elements' outer s, or in no orbital, as between the atoms. Most metals' empty p shells aren't projected on, so their neighbours' counts and shares take in part of that weight.", "The empty d shell of Ba is projected on for the shares, and not for the counts.", "The d shell of Ba is wide enough to take in part of the neighbours' states, so its weight at the Fermi level can be too high.", "These states are calculated without spin–orbit coupling, which would split Ba 5p and Ir 5d."], "structure": {"cell": {"a": 4.207, "c": 27.007}, "sites": [["Ba", "3a", 0, 0, 0], ["Ba", "3a", 0, 0, 0.1677], ["Ir", "3a", 0, 0, 0.4171], ["Si", "3a", 0, 0, 0.7505]], "relaxed_in": "r²SCAN+rVV10", "starting_structure": "a calculated one from the Alexandria database"}, "values": {"filled_shells": {"Ba 5p": {"electrons_per_atom": 6.0, "centre_eV": -13.97, "lower_mark_eV": -14.3, "upper_mark_eV": -13.7}, "Ir 5d": {"electrons_per_atom": 8.4, "centre_eV": -2.7, "lower_mark_eV": -4.3, "upper_mark_eV": -1.3}, "Si 3p": {"electrons_per_atom": 3.3, "centre_eV": -3.03, "lower_mark_eV": -5.9, "upper_mark_eV": -0.3}}, "states_at_the_fermi_level_per_eV_per_atom": 0.84, "mean_states_per_eV_per_atom_in_ranges_from_the_fermi_level": {"−1.5 to 0 eV": 0.6, "−0.3 to 0 eV": 1.03, "0 to 0.3 eV": 0.69, "0 to 1.5 eV": 1.01}, "shares_at_the_fermi_level_percent": {"Ba 5d": 47, "Ir 5d": 19, "Si 3p": 15, "the rest": 19}, "states_at_the_fermi_level_per_eV_per_atom_of_its_element": {"Ba 5d": 0.79, "Ir 5d": 0.65, "Si 3p": 0.49}}, "ground_state": {"method": "r²SCAN+rVV10", "program": "our DFT code", "energy_above_hull_meV_per_atom": 79, "magnetic_order": "none"}, "notes_on_the_results": {"notes": ["Within 1.5 eV of the Fermi level the density of states, per eV and atom and averaged over about 0.1 eV, is highest (1.73) at +1.30 eV. Within 1.5 eV of the Fermi level it is lowest (0.21) at −1.00 eV."]}, "run_times": {"this_property": ["Our DFT code, r²SCAN+rVV10 single point with density of states, 2 runs (4 atoms, 10×10×10 k-mesh, 18×18×18 k-mesh for the density of states): 31 to 33 s each on 16 vCPUs (AMD EPYC).", "Of these, the runs added for the analysis of the shells (methods run: r²SCAN+rVV10) used 8.8 vCPU-minutes.", "Of these, the runs added for the analysis of the Fermi level (methods run: r²SCAN+rVV10) used 8.3 vCPU-minutes.", "A calculation may also rest on runs that weren't added for it."]}}